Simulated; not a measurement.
{"formula": "AlF3", "space_group": "P4/mbm", "property": "quasiparticle band gap", "method": {"name": "G₀W₀ from r²SCAN, without phonons or spin–orbit coupling", "program": "dft", "known_error": "In our tests on 11 crystals to which it gave over 7 eV, G₀W₀ from r²SCAN missed the measured band gap by 0.45 eV on average and by up to 0.9, and was too wide in all five oxides and too narrow in three of four fluorides."}, "notes": ["Excitons absorb light below this gap: in our calculations on halides by 0.1 eV in a network with a narrow gap, as in PbI₂, and by 0.5 to 2.3 eV where the gap is wide or the complexes are separate, as in NaCl, LiF and Cs₂TiBr₆.", "The DFT code gives the quasiparticle levels, and our own scripts extrapolate them in plane waves and k-points and interpolate them onto a denser mesh of k-points."], "structure": {"cell": {"a": 11.488, "c": 3.597}, "sites": [["Al", "2c", 0, 0.5, 0.5], ["Al", "8j", 0.0759, 0.208, 0.5], ["F", "2d", 0, 0.5, 0], ["F", "4h", 0.2845, 0.7845, 0.5], ["F", "8i", 0.0773, 0.2085, 0], ["F", "8j", 0.0002, 0.3446, 0.5], ["F", "8j", 0.0671, 0.8588, 0.5]], "relaxed_in": "r²SCAN", "starting_structure": "a calculated one from the Materials Project"}, "values": {"band_gap_eV": 13.38, "gap_type": "indirect", "valence_top_at": "Z", "conduction_bottom_at": "Γ", "least_direct_gap_eV": 13.76, "least_direct_gap_at": "Γ", "numerical_error_eV": 0.17, "quasiparticle_weight_at_valence_top": 0.85, "quasiparticle_weight_at_conduction_bottom": 0.91, "gap_between_the_same_states_in_r²SCAN_eV": 8.68, "gap_between_the_same_states_with_bare_exchange_eV": 20.4}, "measured": ["Measured on AlF3 (R-3c): band gap 11.0 eV (approximate value)."], "ground_state": {"method": "r²SCAN", "program": "dft", "energy_above_hull_meV_per_atom": 15, "band_gap_eV": 8.68, "magnetic_order": "none"}, "notes_on_the_results": {"notes": ["On 12 k-points, with the screening and the empty bands cut off at 100 eV, G₀W₀'s gap is an unconverged 12.58 eV. Extrapolating the mesh, from 4 and 12 points, changes that by −0.01 eV. Extrapolating the basis, by runs with harder PAW files and cutoffs of up to 260 eV on a coarser mesh, and by a remainder that is fitted to higher cutoffs in small cells, changes it by +0.80 eV. An edge lies between the mesh's points, where the correction is interpolated. The numerical error is about ±0.17 eV, mostly from the basis.", "Leaving out phonons usually makes so wide a gap wider than the real one, but G₀W₀ itself can fall short here, and the two errors then partly cancel: against measured gaps with the phonons' narrowing removed, G₀W₀ from r²SCAN was 0.3 eV too narrow in MgO and 0.9 in LiF.", "The remaining notes are on the crystal's structure and ground state.", "The crystal lies 15 meV per atom above another structure of this formula, a measured one (COD 1000467) in space group R-3c."]}, "run_times": {"this_property": ["G₀W₀@r²SCAN quasiparticle energies with their ground state, 2 runs (40 atoms, 4 k-points, 1,198 bands, 100 eV screening cutoff): 50 to 57 s each on 4 vCPUs (AMD EPYC).", "G₀W₀@r²SCAN quasiparticle energies with their ground state, 3 runs (40 atoms): from 30 s (4 k-points, 1,320 bands, 105 eV screening cutoff) to 89 s (4 k-points, 2,444 bands, 165 eV screening cutoff) on 16 vCPUs (AMD EPYC), summing to 2.7 min.", "G₀W₀@r²SCAN quasiparticle energies with their ground state (40 atoms, 4 k-points, 4,679 bands, 260 eV screening cutoff): 5.5 min on 60 vCPUs (AMD EPYC).", "r²SCAN single point with band energies (40 atoms, 20 k-points, bands at 4 k-points): 16 s on 4 vCPUs (AMD EPYC).", "Together these used 6.4 vCPU-hours."]}}